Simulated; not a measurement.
{"formula": "Ba2Nb2O7", "space_group": "Cmc2_1", "property": "spin–orbit splittings at the band edges", "method": {"name": "r²SCAN with spin–orbit coupling", "program": "dft", "known_error": "In our tests on 11 semiconductors with no atom heavier than tellurium, r²SCAN's split-off energies were typically 5% under the measured ones (in Carrier and Wei, arXiv:cond-mat/0403409), while its gaps are usually too narrow, and its spin splittings have had only one test against measurement (Sakano et al., arXiv:1205.3005)."}, "notes": ["The bands, and so the gap, were made self-consistent with spin–orbit coupling, with no atom moved.", "Coordinates of k are in the reciprocal axes of the conventional cell.", "The remaining notes are on the crystal's structure and ground state.", "In a wide-gap oxide of Ti, V, Nb, Ta, Mo or W, the gap in r²SCAN is typically 0 to 15% below the measured edge of absorption, by our tests."], "structure": {"cell": {"a": 4.018, "b": 27.274, "c": 6.018}, "sites": [["Ba", "4a", 0, 0.0514, 0], ["Ba", "4a", 0, 0.2008, 0.4281], ["Nb", "4a", 0, 0.3364, 0.4514], ["Nb", "4a", 0, 0.4389, 0.9934], ["O", "4a", 0, 0.0531, 0.5241], ["O", "4a", 0, 0.1528, 0.9835], ["O", "4a", 0, 0.2873, 0.6638], ["O", "4a", 0, 0.2968, 0.2121], ["O", "4a", 0, 0.3906, 0.7827], ["O", "4a", 0, 0.403, 0.2787], ["O", "4a", 0, 0.4942, 0.7898]], "relaxed_in": "r²SCAN", "starting_structure": "a guess, made by putting other elements into another crystal's structure, and relaxing or resizing it with learned potentials"}, "values": {"r²SCAN_gap_without_the_coupling_eV": 3.27, "r²SCAN_gap_with_the_coupling_eV": 3.26, "valence_top_at": "near k = (0.51, 0.01, 0.11)", "conduction_bottom_at": "Γ", "valence_spin_splitting_meV": 1, "conduction_spin_splitting_meV": 0, "conduction_spin_splitting_coefficient_α_eV_Å": 0.06}, "ground_state": {"method": "r²SCAN", "program": "dft", "energy_above_hull_meV_per_atom": 10, "magnetic_order": "none"}, "notes_on_the_results": {"notes": ["Without the coupling, neither edge is a threefold level that lies clear of the other bands, so no split-off energy is given.", "Spins at the valence edge: the band's two branches lie within 1 meV of each other. The edge lies 0.162 Å⁻¹ from the zone-boundary point k = (0.5, 0.5, 0), where time reversal makes them meet, and 1.6 meV higher than the band there. That is more than the splitting, so the edge has been moved by something else, and no Rashba coefficient describes it.", "Spins at the conduction edge: the band's two branches lie within 1 meV of each other. Near Γ they part by 2αk, with a linear coefficient α of 0.06 eV Å along [1 0 0] and next to nothing across it. The spins keep mostly to one axis, along [0 1 0]. Their component along it makes up 100% of their squared length, with each direction of k weighted by its splitting squared."]}, "run_times": {"this_property": ["r²SCAN+SOC single point with band energies (22 atoms, 40 k-points, with a search for the band edges): 8.3 min on 16 vCPUs (AMD EPYC)."]}}